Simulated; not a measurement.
{"property": "binding energies and charge levels of a defect pair", "host": "silicon", "formula": "Si", "space_group": "Fd-3m", "defect": "Bi on a site of Si next to C on a site of Si", "symbol": "Bi_Si–C_Si", "method": "The defects' values and the gaps are calculated by DFT, and not measured. The main ones are the hybrid HSE06's, with r²SCAN's beside them where those were obtained. The program is the DFT code, a plane-wave PAW code, at 420 eV, with one mean-value k-point in each supercell. In every functional the cell is held at r²SCAN's lattice, and the host's sites and the distances between them are r²SCAN's. At each charge r²SCAN relaxed many starts in the small cell (sites, bonds made or broken, spins and random moves), and the best of those in the main cell. HSE06 then relaxed the best few at the charges that might be stable, with further starts where a carrier might settle on one atom. In the main cell the lowest states' energies add r²SCAN's change from that k-point to a 2×2×2 mesh. Charged cells have Kumagai and Oba's correction (Phys. Rev. B 89, 195205), by our own code, with the static permittivity. Band edges are the perfect crystal's in the same functional, a hybrid's from a coarse mesh plus r²SCAN's change to a fine one, and they aren't shifted to the measured gap. As a check of the size, r²SCAN's lowest structures were relaxed again in the large cell. There is no spin–orbit coupling, dispersion term or vibrational energy. Each run's spin is collinear and fixed. Open shells with no net spin were tried only on dangling bonds in a covalent crystal, or where some moments had turned over by themselves. Holes on separate anions were mostly tried only with parallel spins, so their net spin is undecided.", "known_error": "Against 60 measured levels of pairs, most of them in Si and none a deep one in an oxide, this method's HSE06 missed by 0.09 eV on average and by at most 0.42, so close levels or spins may be in the wrong order, and 14 of the 60 came out metastable or at or beyond a band's edge. Against 18 measured binding energies HSE06 missed by 0.21 eV on average and by at most 0.74, nearly always binding too strongly. Other functionals' values weren't checked against measurements. Levels in wide-gap oxides and nitrides are probably less sure, since they move with the share of exact exchange. The large cell moved about 95% of r²SCAN's levels and bindings by 0.09 eV or less, though it tends to move a layered host's further. Searching 61 defects again, with three times the random moves, found a lower state in HSE06 for 5 of them, by 0.2 to 0.5 eV, and at 7 of 183 stable charges.", "definitions": "The two parts are nearest neighbours of their kinds of site, and an interstitial lies beside its partner or on an atom beside it. A binding energy is the separate parts' energy less the pair's, so it's positive where they attract. At a fixed charge the parts share it in the cheapest way that their counted states allow, which may leave a hole (h⁺) or an electron (e⁻) to the crystal. At a given Fermi level each has its own stable charge, and electrons come and go at that level. A neutral defect is the lowest of its neutral state and its charged ones with their carriers given to the crystal, at the band's edge or self-trapped. Each charge has the lowest sites, shape and spin that were found for it, so a level may join states on unlike sites. Levels are thermodynamic. Stable charges, structures and unlabelled values are HSE06's. A level at or just beyond an edge is of a localised state, and may lie inside the real gap, above all where HSE06's is too narrow. Another functional's values are for the same charges, from its own valence band, and may lie outside its own gap. They're left out where no such state was obtained in it, or its lowest isn't counted. A state isn't counted if a carrier has over 30% of its weight spread on the far half of the atoms, so shallow, hydrogen-like levels are missing, and such a donor or acceptor shows as charged across the gap. Nor is one in which the host breaks down at an extreme charge, by joining its anions with more holes than the parts bring or by further atoms leaving their sites, though most that have a milder charge's shape do count, as do most pairs with v_O at +2. Such states weren't searched in full. A state's energy is its cell's less the perfect cell's, with its electrons exchanged at the valence band's top and no reservoir for its atoms. Its nearest atoms are in Å from its middle. An atom's moment is the spin in its share of the cell, which can be a neighbour's dangling bond's. A small v is a vacancy.", "notes_with_values_in_HSE06_unless_they_name_another_method": [], "band_gap_eV": {"HSE06": 1.14, "r2SCAN": 0.77}, "binding_energies": {"at_fixed_charge": [{"reaction": "Bi_Si(+1) + C_Si(0) → Bi_Si–C_Si(+1)", "binding_eV": {"HSE06": -0.01, "r2SCAN": 0.04, "r2SCAN_in_the_large_cell": 0.02}}, {"reaction": "Bi_Si(0) + C_Si(0) → Bi_Si–C_Si(0)", "binding_eV": {"HSE06": 0.31}}, {"reaction": "Bi_Si(0) + C_Si(0) + e⁻ → Bi_Si–C_Si(-1)", "binding_eV": {"HSE06": 0.44}}], "by_fermi_level_in_HSE06": [{"fermi_level": "the valence band's top", "reaction": "Bi_Si(+1) + C_Si(0) → Bi_Si–C_Si(+1)", "binding_eV": {"HSE06": -0.01}}, {"fermi_level": "mid-gap", "reaction": "Bi_Si(+1) + C_Si(0) → Bi_Si–C_Si(+1)", "binding_eV": {"HSE06": -0.01}}, {"fermi_level": "the conduction band's bottom", "reaction": "Bi_Si(0) + C_Si(0) + e⁻ → Bi_Si–C_Si(-1)", "binding_eV": {"HSE06": 0.44}}], "between_neutral_defects_in_HSE06": {"binding_eV": {"HSE06": 0.31}, "with_their_carriers_in_the_crystal": []}, "further_apart_in_r2SCAN": {"charge": 1, "about": "Some pairings beyond nearest neighbours, on the nearest pair's kinds of site, each relaxed once at its spin, with no search. A negative energy means that it's bound more strongly.", "pairings": [{"sites_apart_Å": 3.85, "energy_above_the_nearest_pair_eV": {"r2SCAN": -0.08}}, {"sites_apart_Å": 4.52, "energy_above_the_nearest_pair_eV": {"r2SCAN": 0.05}}, {"sites_apart_Å": 5.45, "energy_above_the_nearest_pair_eV": {"r2SCAN": 0.0}}]}}, "stable_charges_in_HSE06": [1, 0, -1], "charge_transition_levels": [{"transition": "(+1/0)", "above_valence_band_eV": {"HSE06": 0.78, "r2SCAN": 0.46, "r2SCAN_in_the_large_cell": 0.45}, "below_conduction_band_in_HSE06_eV": 0.36}, {"transition": "(0/-1)", "above_valence_band_eV": {"HSE06": 1.02, "r2SCAN": 0.74, "r2SCAN_in_the_large_cell": 0.72}, "below_conduction_band_in_HSE06_eV": 0.13}], "parts_alone": {"Bi_Si": {"stable_charges_in_HSE06": [1, 0], "charge_transition_levels": [{"transition": "(+1/0)", "above_valence_band_eV": {"HSE06": 1.1}, "below_conduction_band_in_HSE06_eV": 0.04}]}, "C_Si": {"stable_charges_in_HSE06": [0], "charge_transition_levels": []}}, "states": [{"method": "HSE06, with r²SCAN's change to the finer mesh in its energy", "charge": 1, "stable_for_fermi_levels_eV": [0.0, 0.78], "net_spin_μB": 0, "structure": "One C lies on a 4-fold site of Si, with 3 Si at 1.98 to 1.99 Å and 1 Bi at 2.37 Å. One Bi lies on a 4-fold site of Si, with 1 C at 2.37 Å and 3 Si at 2.66 Å. Those two atoms are 2.37 Å apart.", "energy_eV": {"HSE06": -11376.28}, "of_which_Kumagai_Oba_correction_eV": 0.141, "nearest_atoms": ["C -0.68 -0.68 0.68", "Bi 0.68 0.68 -0.68", "Si 0.59 -1.76 1.76", "Si -1.76 -1.76 -0.59", "Si -1.76 0.59 1.76", "Si 2.29 -0.69 -2.29", "Si 2.29 2.29 0.69", "Si -0.69 2.29 -2.29"]}, {"method": "HSE06, with r²SCAN's change to the finer mesh in its energy", "charge": 0, "stable_for_fermi_levels_eV": [0.78, 1.02], "net_spin_μB": 1, "structure": "One C lies 0.50 Å from a 4-fold site of Si, with 3 Si at 1.93 Å and 1 Bi at 2.60 Å. One Bi lies on a 4-fold site of Si, with 1 C at 2.60 Å and 3 Si at 2.65 to 2.66 Å. Those two atoms are 2.60 Å apart. Its largest moments, in μB, are 0.33 on C.", "energy_eV": {"HSE06": -11375.5}, "of_which_Kumagai_Oba_correction_eV": 0, "nearest_atoms": ["C 0.75 0.75 0.76", "Bi -0.75 -0.75 -0.76", "Si -0.62 1.71 1.72", "Si 1.71 -0.62 1.72", "Si 1.71 1.71 -0.61", "Si -2.39 0.55 -2.39", "Si 0.55 -2.39 -2.39", "Si -2.38 -2.38 0.55"]}, {"method": "HSE06, with r²SCAN's change to the finer mesh in its energy", "charge": -1, "stable_for_fermi_levels_eV": [1.02, 1.14], "net_spin_μB": 0, "structure": "One C lies 0.74 Å from a 4-fold site of Si, with 3 Si at 1.87 to 1.89 Å. One Bi lies on a 4-fold site of Si, with 3 Si at 2.64 to 2.65 Å and 1 C at 2.83 Å. Those two atoms are 2.83 Å apart.", "energy_eV": {"HSE06": -11374.484}, "of_which_Kumagai_Oba_correction_eV": 0.059, "nearest_atoms": ["C 0.81 0.80 0.84", "Bi -0.81 -0.80 -0.84", "Si 1.65 -0.64 1.67", "Si -0.64 1.65 1.67", "Si 1.65 1.65 -0.62", "Si -2.48 0.43 -2.47", "Si 0.43 -2.48 -2.47", "Si -2.45 -2.45 0.44", "Si 3.13 0.41 3.14", "Si 0.41 3.13 3.14"]}], "search": {"charges_tried": [-3, -2, -1, 0, 1, 2, 3], "r2SCAN_relaxations_in_the_small_cell": 285, "r2SCAN_relaxations_in_the_main_cell": 20, "HSE06_relaxations": 7}, "host_crystal": {"lattice": "relaxed in r²SCAN", "primitive_cell_Å": ["0.0000 2.7221 -2.7221", "-2.7221 -2.7221 0.0000", "0.0000 2.7221 2.7221"], "atoms_Å": ["Si -2.0415 0.6805 -2.0416", "Si -0.6805 2.0416 2.0416"], "static_permittivity_in_r2SCAN_xx_yy_zz": [11.7, 11.7, 11.7], "supercells": {"small": {"atoms": 64, "nearest_image_Å": 10.9}, "main": {"atoms": 216, "nearest_image_Å": 16.3, "matrix": [[-3, -6, -3], [-3, 0, 3], [-3, 0, -3]], "k_point": [0.23, -0.23, -0.25]}, "large": {"atoms": 512, "nearest_image_Å": 21.8}}}, "run_times": ["search of many r²SCAN relaxations, four at a time, in the small cell, 10 runs (64 atoms): 522 to 914 s each on 16 vCPUs (AMD EPYC, Intel Xeon).", "r²SCAN relaxation, in the main cell, 24 runs: 70 to 397 s each on 8 vCPUs (AMD EPYC, Intel Xeon).", "HSE06 band edges, in the primitive cell (2 atoms): 7 s on 32 vCPUs (AMD EPYC).", "r²SCAN band edges, in the primitive cell, 2 runs (2 atoms): 6 to 14 s each on 32 vCPUs (AMD EPYC).", "HSE06 relaxation, in the main cell, 8 runs: 7 to 21 s each on one H100.", "r²SCAN single point, in the main cell on 2×2×2 k-points, 11 runs: 87 to 289 s each on 16 vCPUs (AMD EPYC, Intel Xeon).", "r²SCAN single point, in the main cell, 3 runs: 68 to 105 s each on 8 vCPUs (AMD EPYC).", "r²SCAN relaxation, in the large cell: 113 s on 32 vCPUs (AMD EPYC).", "r²SCAN relaxation, in the large cell, 3 runs: 9 to 18 s each on one H100."]}